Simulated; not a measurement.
{"formula": "Mg3Si9B36C", "space_group": "R3m", "property": "Seebeck coefficient against doping and temperature", "of": {"carriers": "holes"}, "method": {"name": "Boltzmann equation at a constant relaxation time, on HSE06's bands with spin–orbit coupling, as our own script fitted them to its levels and r²SCAN's", "program": "The DFT code and BoltzTraP2 26.3.1", "known_error": "In our only tests with gaps over 1 eV in r²SCAN, on three oxides and TiCoSb, whose gaps reach 2.2 eV, it fell short of all 14 measured coefficients, typically by a third."}, "notes": ["BoltzTraP2 interpolated the bands from 121 k-points that symmetry leaves distinct, and misses further points near the edges by about 4 meV.", "Each mass is that of one parabolic band with as many holes and the same conductivity or Seebeck coefficient.", "The values without an axis are for grains of all orientations side by side.", "While one sign of carrier conducts, the coefficient depends on how the relaxation time changes with energy, and not on its length. The second set of values has scattering in proportion to the density of states, which in doped crystals missed measurements by more, nearly always falling short, and sometimes had the wrong sign.", "The highest power factor is sought among the dopings of 10¹⁷ to 10²¹ per cm³ that give the coefficient the carriers' own sign, and leave the Fermi level within 0.5 eV of the gap.", "Doping only moves the Fermi level in the static crystal's bands, which is crude at 10²¹ per cm³. Phonon drag and polarons are left out, and whether the crystal can be so doped or so heated isn't calculated.", "The remaining notes are on the crystal's structure and ground state.", "The gap in r²SCAN is typically 20 to 30% too narrow, by our tests."], "caution": "Some of these results are doubtful; see the notes after them.", "structure": {"cell": {"a": 10.084, "c": 16.382}, "sites": [["Mg", "9b", 0.1653, 0.8347, 0], ["Si", "3a", 0, 0, 0.1011], ["Si", "3a", 0, 0, 0.2445], ["Si", "3a", 0, 0, 0.6257], ["Si", "9b", 0.132, 0.868, 0.2769], ["Si", "9b", 0.2027, 0.7973, 0.7303], ["B", "9b", 0.0969, 0.9031, 0.5676], ["B", "9b", 0.1482, 0.8518, 0.4004], ["B", "9b", 0.1901, 0.8099, 0.6062], ["B", "9b", 0.2474, 0.7526, 0.4404], ["B", "18c", 0.0034, 0.1765, 0.8694], ["B", "18c", 0.0084, 0.3035, 0.5539], ["B", "18c", 0.0438, 0.3714, 0.4519], ["B", "18c", 0.1557, 0.4876, 0.1384], ["C", "3a", 0, 0, 0.7371]], "relaxed_in": "r²SCAN", "starting_structure": "a calculated one from the Materials Project"}, "values": {"net_doping_per_cm3": [1e+18, 1e+19, 1e+20, 1e+21], "seebeck_coefficient_microvolt_per_K": {"300 K": [594, 396, 203, 46], "600 K": [673, 475, 279, 106], "900 K": [727, 529, 333, 152]}, "seebeck_coefficient_with_scattering_by_density_of_states_microvolt_per_K": {"300 K": [547, 350, 158, 9], "600 K": [623, 425, 228, 56], "900 K": [673, 476, 279, 99]}, "seebeck_coefficient_by_axis_microvolt_per_K": {"a": {"300 K": [595, 397, 204, 48], "600 K": [675, 477, 281, 108], "900 K": [731, 533, 337, 158]}, "c": {"300 K": [592, 394, 202, 44], "600 K": [671, 473, 277, 102], "900 K": [722, 524, 327, 144]}}, "conductivity_over_relaxation_time_1e18_per_ohm_m_s": {"300 K": [0.029, 0.29, 2.8, 19], "600 K": [0.022, 0.22, 2.1, 16], "900 K": [0.017, 0.17, 1.7, 14]}, "conductivity_over_relaxation_time_by_axis_1e18_per_ohm_m_s": {"a": {"300 K": [0.024, 0.24, 2.4, 16], "600 K": [0.019, 0.19, 1.8, 14], "900 K": [0.015, 0.15, 1.5, 12]}, "c": {"300 K": [0.039, 0.38, 3.7, 24], "600 K": [0.029, 0.29, 2.8, 20], "900 K": [0.022, 0.22, 2.2, 18]}}, "undoped_seebeck_coefficient_microvolt_per_K": {"900 K": -468}, "undoped_seebeck_coefficient_with_scattering_by_density_of_states_microvolt_per_K": {"900 K": -793}, "undoped_seebeck_coefficient_by_axis_microvolt_per_K": {"a": {"900 K": -478}, "c": {"900 K": -456}}, "undoped_conductivity_over_relaxation_time_1e18_per_ohm_m_s": {"900 K": 0.00051}, "undoped_conductivity_over_relaxation_time_by_axis_1e18_per_ohm_m_s": {"a": {"900 K": 0.00044}, "c": {"900 K": 0.00064}}, "undoped_carriers_of_each_sign_per_cm3": {"900 K": 7800000000000000.0}, "fermi_level_below_the_valence_band_top_eV": {"300 K": [-0.12, -0.06, 0.01, 0.13], "600 K": [-0.3, -0.18, -0.05, 0.11], "900 K": [-0.5, -0.32, -0.13, 0.08]}, "conductivity_mass_in_electron_masses": {"300 K": [0.97, 0.97, 1.0, 1.5], "600 K": [1.3, 1.3, 1.3, 1.8], "900 K": [1.6, 1.6, 1.7, 2.0]}, "seebeck_mass_in_electron_masses": {"300 K": [2.2, 2.2, 2.1, 1.6], "600 K": [2.0, 2.0, 2.0, 1.9], "900 K": [2.0, 2.0, 2.0, 2.1]}, "highest_power_factor_over_relaxation_time_1e10_W_per_m_K2_s": {"300 K": 12, "600 K": 22, "900 K": 33}, "doping_at_that_power_factor_per_cm3": {"300 K": 2e+20, "600 K": 4e+20, "900 K": 8e+20}, "seebeck_coefficient_at_that_power_factor_microvolt_per_K": {"300 K": 164, "600 K": 174, "900 K": 165}, "gap_of_these_bands_eV": 1.64}, "ground_state": {"method": "r²SCAN", "program": "dft", "energy_above_hull_meV_per_atom": 0, "magnetic_order": "none"}, "notes_on_the_results": {"notes": ["The bands are r²SCAN's, corrected by a fit to HSE06's own levels at 33 k-points. Near the edges the fit misses a point that is left out of it by about 3 meV, on average.", "The bands have a gap of 1.64 eV, against a gap of 1.22 eV in r²SCAN with spin–orbit coupling.", "Within 0.3 eV of their top, the valence bands have maxima at the zone-boundary point k = (0.5, 0, 0.5) (3 valleys), at a point near k = (0, 0, 0.62) (2 valleys, in one spin–orbit branch, 0.18 eV lower) and at the zone-boundary point k = (0.5, 0, 0.5) (3 valleys, 0.27 eV lower). Here k is in the reciprocal axes of the conventional cell. Valleys with a barrier of under 15 meV between them count as one. Where the coupling parts the spins, a valley that is named for a point may lie beside it.", "The undoped values hang on the gap, and the coefficient above all on the assumption that electrons and holes have the same relaxation time. At 900 K they hold only for a perfect crystal, since a real one's defects can outnumber so few carriers. At 900 K the coefficient can be tens of μV/K off, since the sums count no state over 18 kT from the Fermi level. At 300 and 600 K the gap is too wide for the sums to give them."]}, "run_times": {"this_property": ["r²SCAN+SOC single point with band energies, 5 runs (49 atoms, 3×3×3 k-mesh): from 15 s (bands at 3 k-points) to 2.8 min (bands at 87 k-points) on 16 vCPUs, summing to 4.7 min.", "Gaussian-process model of a hybrid's correction to the bands, 3 runs: 1 to 3 s each on 4 vCPUs (AMD EPYC), summing to 6 s.", "HSE06+SOC single point with band energies, 3 runs (49 atoms, 9 k-points, light settings): from 5.4 min (bands at 9 k-points) to 8.6 min (bands at 12 k-points) on 32 vCPUs (Intel Xeon), summing to 22 min.", "BoltzTraP2, band interpolation and Boltzmann transport (49 atoms, 24 bands, 121 irreducible k-points): 6 s on 4 vCPUs (AMD EPYC).", "BoltzTraP2, band interpolation and search for valleys (49 atoms, 24 bands, 121 irreducible k-points): 3 s on 4 vCPUs (AMD EPYC).", "Together these used 13 vCPU-hours."]}}